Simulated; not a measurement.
{"formula": "Na2PtSe2", "space_group": "Cmc2_1", "property": "point defect", "of": {"defect": "Na on Pt's site"}, "method": {"name": "DD-RSH-CAM supercell at one k-point, with the atoms held where r²SCAN left them after a search in PBEsol, and corrected for its size", "program": "VASP 6.6.1, with our DFT code for the band gap and the permittivities, our DFT code for the step to the valence-band top, and pydefect 0.10.1 for the correction", "known_error": "This sort of defect wasn't checked systematically, but donors' levels deeper than 0.1 eV were 0.4 eV from measured ones on average, and anion vacancies' 0.2 eV. Any check of this hybrid's levels against measurement, here or in the notes, used r²SCAN's step from the supercell's highest filled level to the valence-band top. None was repeated with the hybrid's own step, which is used here. That step is calculated in our DFT code, and is taken to be the same in VASP."}, "notes": ["Charges from +1 to −1 were calculated, in a supercell of 50 atoms whose images lie 10.7 Å apart. There, at one mean-value k-point, away from Γ, VASP relaxed eight defect structures with PBEsol, and then, with r²SCAN, the best at each charge that the defect held. A relaxation stops, often at its first step in the second functional, once it is predicted to gain under 4 meV more in the first or 8 meV in the second, and that gain is counted. One that runs out of steps may have up to 50 meV left. The size correction (after Kumagai and Oba) uses a static permittivity of 7.9 to 16.2 by axis.", "Only the nearest neighbours are listed, so longer bonds may be left out.", "The remaining notes are on the crystal's structure and ground state.", "The gap in r²SCAN is typically 20 to 30% too narrow, by our tests."], "caution": "Some of these results are doubtful; see the notes after them.", "values": {"host_band_gap_eV": 2.38, "stable_charges": [0, -1], "further_charges_may_be_stable": true, "transition_levels": [{"charges": "0/-1", "above_valence_band_eV": null, "below_conduction_band_eV": null}]}, "structure": {"cell": {"a": 3.709, "b": 10.748, "c": 11.309}, "sites": [["Na", "4a", 0, 0.0618, 0], ["Na", "4a", 0, 0.3253, 0.2287], ["Pt", "4a", 0, 0.3632, 0.882], ["Se", "4a", 0, 0.0511, 0.2611], ["Se", "4a", 0, 0.2225, 0.503]], "relaxed_in": "r²SCAN", "starting_structure": "a calculated one from the Materials Project"}, "ground_state": {"method": "r²SCAN", "program": "our DFT code", "energy_above_hull_meV_per_atom": 0, "magnetic_order": "none"}, "notes_on_the_results": {"notes": ["VASP then ran DD-RSH-CAM on two of the defect's structures and on the perfect cell, with the atoms held. Those are the states that were stable in r²SCAN or might become so, and the hybrid hasn't tested any other charge. The valence-band top is the perfect cell's highest level, moved by DD-RSH-CAM's own step from its k-point to the true top, and the gap of 2.4 eV is DD-RSH-CAM's by our DFT code. These values leave out spin–orbit coupling, which narrows the ground state's gap by 0.02 eV. The step from the perfect cell's highest filled level to the valence-band top is 0.25 eV, by two DD-RSH-CAM runs in our DFT code on r²SCAN's structures: the perfect supercell at its one k-point, and the crystal's own cell on a k-mesh. Having only one k-point shifts that level, usually downwards through the exact exchange, and counting the step from it cancels that error. DD-RSH-CAM's share of exact exchange falls from 100% at short range to 15% at long range, which is the inverse of the crystal's electronic permittivity, and is half way between at 0.4 Å. Where a band edge is made of d levels whose shell isn't full, DD-RSH-CAM's gap can be far too wide: by 1 to 3 eV in the monoxides from MnO to NiO (Liu et al., 2020, J. Phys.: Condens. Matter 32, 015502). In our tests it is 0.7 eV too wide in TiO₂, whose shell is empty, and in LiCoO₂, whose cobalt has no moment, it is 6.5 eV where HSE06 gives 4.2.", "As the Fermi level rises through the gap, the defect's charge goes from 0 to −1. (0/−1) isn't settled: at a charge of 0, the search for a trapped hole found only one that has at most a quarter of its orbital on any one atom, and whose depth this method can't give. Such a carrier can still be a small polaron that one atom shares with its neighbours. By r²SCAN or r²SCAN+rVV10, with the self-interaction taken out, most that we examined had over two thirds of their orbital on seven atoms. It isn't known whether the defect can turn positive.", "Counting from the valence-band top, the study from r²SCAN's energies, in HSE06's gap of 1.8 eV, has (0/−1) not settled.", "At a charge of −1, it has 4 Se at 2.74 to 2.77 Å and 4 Na at 3.27 Å, where Pt had 4 Se at 2.48 Å and 4 Na at 3.13 to 3.25 Å.", "In DD-RSH-CAM some of the charge is in a band at a charge of 0, so that state is left out.", "These further numbers aren't settled. A state at a charge of 0 isn't counted, since some of the charge is in a band. If it is counted, then by DD-RSH-CAM's own states, at 0 and −1, (0/−1) lies 0.21 eV above the valence-band top. The energy of a hole in a wide orbital depends on the cell. At its one k-point, the perfect crystal's highest filled level lies 0.25 eV below the valence-band top, and the hole gains up to 0.27 eV by exchange with itself.", "The remaining notes are on the crystal's structure and ground state.", "An estimate puts this formula's other structure higher. It rests on a stored DFT result in our DFT code's r²SCAN+rVV10, shifted by a fit to the scale of our DFT code's r²SCAN. Only the shift depends on a structure that a learned potential relaxed."]}, "run_times": {"this_property": ["Our DFT code, r²SCAN DFPT permittivity and Born charges with their ground state (10 atoms, 80 k-points, further k-points of its own for the field's response): 47 s on 16 vCPUs (AMD EPYC).", "Our DFT code, RPA@r²SCAN dielectric matrix at one q-point with its ground state (10 atoms, 3 k-points, 940 empty bands, 150 eV screening cutoff): 36 s on 16 vCPUs (Intel Xeon).", "Our DFT code, DD-RSH-CAM single point (10 atoms, 96 k-points): 1.7 min on 16 vCPUs (AMD EPYC).", "Our DFT code, DD-RSH-CAM's screened stand-in single point with band energies (10 atoms, 96 k-points, bands at 4 k-points): 4.1 min on 16 vCPUs (Intel Xeon).", "Our DFT code, r²SCAN single point (10 atoms, 48 k-points): 9 s on 4 vCPUs (AMD EPYC).", "Our DFT code, HSE06 single point with band energies (10 atoms, 96 k-points, bands at 4 k-points): 2.0 min on 16 vCPUs (AMD EPYC).", "Our DFT code, r²SCAN single point with band energies (10 atoms, 96 k-points, bands at 4 k-points): 14 s on 4 vCPUs (AMD EPYC).", "Our DFT code, r²SCAN DFPT Γ-point phonons, permittivity and Born charges with their ground state (10 atoms, 80 k-points, further k-points of its own for the field's response): 51 s on 16 vCPUs (AMD EPYC).", "pydefect, finite-size charge corrections, 13 runs: 2 to 3 s each on 4 vCPUs, summing to 30 s.", "Our DFT code, DD-RSH-CAM single point of the perfect supercell for the step to the valence-band top (50 atoms, 1 k-point): 39 s on 16 vCPUs (Intel Xeon).", "Our DFT code, DD-RSH-CAM single point with band edges for the step to the valence-band top (10 atoms, 105 k-points): 64 s on 16 vCPUs (Intel Xeon).", "Its runs, timed or not, include those on the perfect crystal, and the semilocal search for the defect's structures."]}}